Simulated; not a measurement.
{"fragment": "Ru(C6H6)(chd)", "formula": "RuC12H14", "covered_by": "C6H6*, 2 in the cell, or 1.3 a nm²", "abbreviations": {"chd": "1,3-cyclohexadiene, C6H8", "C6H6": "benzene, C6H6"}, "face": "Ru(0001)", "about": "Part of a network of reactions for the thermal atomic layer deposition of Ru on itself. The slab was cut from the crystal at rev-vdW-DF2's lattice (a = 2.711, c = 4.276 Å), and is 6.4 Å thick, with its lowest 50% of atoms held. In rev-vdW-DF2's tests of this slab with Cl, CO and an adatom, a finer k-mesh than the energies' moved an energy of adsorption by up to 0.01 eV (0.5%), a wider cell (where the site was the same) by 0.01 eV (0.6%), and more held layers by 0.07 eV (3.3%), where the percentages are of those energies' mean size.", "method": "Plane-wave PAW DFT in our DFT code. rev-vdW-DF2 made the structures and vibrations, from starts that learned potentials proposed, and r²SCAN+rVV10, optB88-vdW and RPBE are single points on those structures. optB88-vdW is close kin to rev-vdW-DF2, so their agreement shows little. RPBE has no dispersion, so it binds large fragments too weakly, to the slab and to each other. A star marks what is adsorbed. Energies are electronic, with no zero-point energy unless they say so. PET-MAD ran with D3 dispersion. The slab is Ru100, with its lowest 50 atoms held, in a cell of 1.59 nm² by 30 Å, with a dipole correction. Its k-mesh is 2×2 shifted for structures and 3×3 shifted for energies, which are extrapolated from a Gaussian smearing of 0.2 eV. Each energy had a search for lower electronic states. rev-vdW-DF2's also tested for a magnet, and the other methods have spin only where it found one. In a bond or a structure the slab's atoms are marked (s) and the layer's (l), and z is from the slab's highest atom under the layer alone. Atoms count as bonded within 1.22 times the sum of their covalent radii plus 0.1 Å, and hollows of different stacking aren't told apart. Wavenumbers are with the slab held still, so by the reduced mass the stretch of a bond to one of its atoms is too low, by up to about half where that atom is much the lighter. The layer is held still too, so the stretch of a heavy atom's bond to one of its light atoms can be several times too low. The layer's copies are spectators, and whatever the equation names is added to them. Every structure has that same count, which stay whole on the slab but are arranged anew, and its energy is taken against the layer alone, as its own search arranged it, which needn't be the lowest way. What is added can squeeze the spectators into the rest of a small cell, which can cost more than on a wide face at this coverage. Only a metal atom that is added, bare or in a complex, may bond to spectators, and not if one of its ligands is their like. Any other bond to one counts as another species, and so as another step. Whether such a layer would form, or last at a process's temperature, isn't tested here.", "the_layer_alone_in_rev-vdW-DF2": {"copies_by_their_bonds": {"C to 1 Ru (×4)": 1, "C to 1 Ru (×6)": 1}}, "known_errors": ["Against 9 binding energies of H, O and small molecules on Ru, Rh and Ir, derived from measurements, the mean absolute error was 0.33 eV (29% of the mean size) in rev-vdW-DF2, 0.49 (43%) in r²SCAN+rVV10, 0.33 (29%) in optB88-vdW and 0.29 (25%) in RPBE. In rev-vdW-DF2, all of them were too strong. RPBE's error is mostly that of NH₃ and two alkanes, which it binds too weakly or not at all. In rev-vdW-DF2, 7 differences between them of over 0.2 eV (0.61 on average) were 25% off, and 100% had the right sign. So rev-vdW-DF2 missed our pass mark (0.2 eV and 25%, with differences under 50% off and 85% right in sign). Trends between faces are barely tested. No measured case had a halogen, a precursor or a large ligand, or was on Mo or a compound.", "In all 26 whole reactions that were checked against tabulated enthalpies (of metal halides, carbonyls and RuO₄), all four methods put the way from the gaseous precursor to the film too far uphill, by a mean 1.6 to 1.9 eV a molecule (47% to 57% of the mean size). Their spread doesn't show this error, and how it's shared among the steps is unknown.", "That check is of clean faces. Among spectators only two values were checked, water's binding among O on Ru and CO's barrier to burning among O on Rh (with 0.44 of a layer, against the measured 0.5), and the mean absolute error was 0.18 eV (20% of the mean size) in rev-vdW-DF2, 0.33 (37%) in r²SCAN+rVV10, 0.18 (21%) in optB88-vdW and 0.27 (30%) in RPBE. These are too few for a pass.", "A lower arrangement may exist. A fragment that is no step's reactant has seldom had such a start.", "Of 161 random states and tops on covered faces, a search twice as long from another seed found one lower by over 0.1 eV for 29 (18%), by 1.12 eV at most, and only a higher one for 25. It found one for 1 of the 2 that had none.", "In 14 random cases with no spin in the narrower cells, VASP's r²SCAN+rVV10 gave the saddles' heights over their two ends within 0.008 eV of this program's on average (1.0% of their mean size), and 0.04 eV at worst."], "search": "The learned potential PET-MAD relaxed 56 starts, and then 32 changes to the lowest. The starts brought the free molecule down onto the layer or into a hole in it, or took its poses from the clean face, so a lower form may lie behind a barrier. Another learned potential relaxed the lowest again. DFT relaxed 5 of the proposed structures.", "reaction": "Ru(C6H6)(chd)(g) → Ru(C6H6)(chd)*", "its_energy_eV": {"covered": {"rev-vdW-DF2": -1.24, "r²SCAN+rVV10": -1.55, "optB88-vdW": -1.22, "RPBE": 0.7, "range": "2.25 eV, 191% of their mean size (0.33 eV without RPBE)", "signs": "differ, but only by RPBE's"}, "clean": {"rev-vdW-DF2": -1.76, "r²SCAN+rVV10": -2.15, "optB88-vdW": -1.65, "RPBE": 0.2}}, "rise_from_the_clean_face_eV": {"rev-vdW-DF2": 0.52, "r²SCAN+rVV10": 0.6, "optB88-vdW": 0.43, "RPBE": 0.5, "range": "0.17 eV, 33% of their mean size (0.17 eV without RPBE)", "signs": "agree"}, "in_rev-vdW-DF2": {"bonded": "C to 1 Ru (×6)", "bonded_on_the_clean_face": "C to 1 Ru (×3)", "bonds_to_the_slab_Å": {"C16–Ru(s)": [2.41], "C18–Ru(s)": [2.32], "C20–Ru(s)": [2.33], "C22–Ru(s)": [2.28], "C24–Ru(s)": [2.31], "C26–Ru(s)": [2.34]}, "own_bonds_Å": {"Ru1–C2": 2.12, "Ru1–C4": 2.12, "C2–C4": 1.43, "Ru1–C6": 2.15, "C4–C6": 1.44, "C6–C8": 1.52, "C8–C11": 1.54, "Ru1–C14": 2.15, "C2–C14": 1.44, "C11–C14": 1.52, "Ru1–C16": 2.25, "Ru1–C18": 2.31, "C16–C18": 1.46, "Ru1–C20": 2.26, "C18–C20": 1.46, "Ru1–C22": 2.3, "C20–C22": 1.48, "Ru1–C24": 2.31, "C22–C24": 1.46, "Ru1–C26": 2.27, "C16–C26": 1.45, "C24–C26": 1.47}, "bader_charge_e": -0.31, "bader_charges_e": {"Ru1": 0.62, "C2": -0.11, "C4": -0.11, "C6": -0.11, "C8": 0.06, "C11": 0.06, "C14": -0.1, "C16": -0.15, "C18": -0.15, "C20": -0.17, "C22": -0.17, "C24": -0.16, "C26": -0.17}, "work_function_eV": {"the_layer_alone": 4.13, "with_it": 3.79}, "wavenumbers_cm-1": "32 39 54 67 68 87 99 119 175 218 230 273 304 310 383 389 400 404 447 468 511 539 547 568 616 750 764 770 784 809 814 826 829 839 839 855 859 880 904 906 917 938 981 994 1008 1049 1060 1061 1092 1101 1122 1162 1221 1238 1269 1272 1295 1307 1334 1344 1358 1367 1380 1408 1412 1436 1450 2891 2904 2937 2957 3001 3011 3053 3065 3067 3068 3073 3076 3085 3097", "to_the_nearest_spectators_Å": ["H21–H(l) 2.07", "H27–H(l) 3.43"], "structure_Å": "Ru1 0.00 0.00 3.92; C2 -0.17 0.99 5.79; H3 -0.58 2.00 5.86; C4 -1.02 -0.16 5.77; H5 -2.11 -0.06 5.84; C6 -0.34 -1.39 5.52; H7 -0.97 -2.26 5.31; C8 0.97 -1.71 6.24; H9 0.75 -2.03 7.27; H10 1.45 -2.56 5.74; C11 1.89 -0.47 6.23; H12 2.19 -0.19 7.26; H13 2.83 -0.70 5.70; C14 1.21 0.70 5.55; H15 1.87 1.56 5.35; C16 -0.77 1.26 2.22; H17 -1.33 2.17 2.45; C18 -1.48 -0.02 2.15; H19 -2.53 -0.04 2.43; C20 -0.71 -1.26 2.18; H21 -1.21 -2.18 2.48; C22 0.77 -1.23 2.14; H23 1.31 -2.12 2.47; C24 1.46 0.05 2.13; H25 2.51 0.10 2.44; C26 0.68 1.30 2.19; H27 1.20 2.22 2.46; Ru(s) 0.03 1.56 -0.04; Ru(s) -1.35 -0.83 -0.02; Ru(s) 1.40 -0.82 0.00; H(l) -1.21 -4.25 2.54; H(l) 1.26 5.65 2.50"}, "run_times": ["a search for a fragment's layers with the learned potential PET-MAD (160 atoms): 1,648 s on 16 vCPUs (AMD EPYC).", "anneals by molecular dynamics, and relaxations with a learned potential, and not DFT (124 atoms): 143 s on one shared H100.", "relaxations with a learned potential, and not DFT, 2 runs (124 to 151 atoms): 1 to 2 s each on one shared H100.", "rev-vdW-DF2 relaxation of a slab in our DFT code, 9 runs (124 to 151 atoms): 351 to 3,735 s each on 16 vCPUs (AMD EPYC, Intel Xeon).", "rev-vdW-DF2 single point on a slab in our DFT code, with a search for lower electronic states, 2 runs (124 atoms): 66 to 786 s each on 16 vCPUs (AMD EPYC).", "a search for a fragment's poses with the learned potential PET-MAD (127 atoms): 364 s on 16 vCPUs (AMD EPYC).", "a search for a fragment's poses among spectators with the learned potential PET-MAD (151 atoms): 498 s on 16 vCPUs (AMD EPYC).", "a run of our DFT code that needed more memory, 3 runs (124 to 151 atoms): 268 to 931 s each on 16 vCPUs (AMD EPYC, Intel Xeon).", "rev-vdW-DF2 single point on a slab in our DFT code, with a search for lower electronic states, 3 runs (124 to 151 atoms): 1,172 to 3,349 s each on 32 vCPUs (Intel Xeon).", "r²SCAN+rVV10 single point on a slab in our DFT code, with a search for lower electronic states, 2 runs (124 to 151 atoms): 559 to 616 s each on 16 vCPUs (AMD EPYC, Intel Xeon).", "optB88-vdW single point on a slab in our DFT code, with a search for lower electronic states, 2 runs (124 to 151 atoms): 141 to 213 s each on 16 vCPUs (AMD EPYC).", "RPBE single point on a slab in our DFT code, with a search for lower electronic states, 2 runs (124 to 151 atoms): 97 to 348 s each on 16 vCPUs (AMD EPYC, Intel Xeon).", "rev-vdW-DF2 force constants of an adsorbate by finite differences in our DFT code, 5 runs (151 atoms): 2,050 to 4,685 s each on 16 vCPUs (AMD EPYC, Intel Xeon)."]}